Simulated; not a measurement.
{"formula": "Sb2O5", "space_group": "C2/c", "property": "relaxed structure and ground state", "method": {"name": "r²SCAN+D3", "program": "dft", "in_general": "The crystal is relaxed with density functional theory in a plane-wave PAW code, using r²SCAN+D3, with spin. That is r²SCAN, a meta-GGA functional, with the D3(BJ) correction for dispersion forces. DFT starts from a learned potential's guess (PET-MAD or PET-OMat) where that lies near the starting structure, and from the starting structure too where the guess goes far. A few collinear magnetic orders are tried wherever a moment survives, and the relaxation keeps the starting symmetry unless such an order lowers it. All this is at 0 K, for perfectly ordered crystals, without zero-point energy, spin–orbit coupling or a Hubbard U. D3 adds an attraction between pairs of atoms, whose strength goes by their elements and their numbers of neighbours. It is used with Becke–Johnson damping and without its three-body term. D4 has one, but its pair terms differ too, since they depend on charges and have other fitted numbers. In the binding between layers, chains or molecules, that difference outweighed the triples in about half of 38 crystals that we compared. For some elements the pairs' strength can change abruptly with the number of neighbours, which put steps of up to 75 meV per atom in the energies of their measured crystals as we scaled the cells. Such steps turned up with Cr, Mn, Fe, Co, Ni, Ge, Mo, Tc, Ru, Pd, In, Sn, W, Re, Tl and Pb, though seldom with some of them.", "caveats": ["This is the usual monoclinic Sb₂O₅. An early report has it as cubic."]}, "structure": {"cell": {"a": 12.658, "b": 4.788, "c": 5.431, "beta": 103.84}, "sites": [["Sb", "8f", 0.1379, 0.2413, 0.2795], ["O", "4e", 0, 0.4213, 0.25], ["O", "8f", 0.1024, 0.0857, 0.9488], ["O", "8f", 0.2027, 0.4205, 0.6238]], "relaxed_in": "r²SCAN+D3", "starting_structure": "a measured one from the Crystallography Open Database", "before_relaxation": {"space_group": "C2/c", "cell": {"a": 12.646, "b": 4.782, "c": 5.425, "beta": 103.91}, "sites": [["Sb", "8f", 0.1378, 0.2409, 0.2798], ["O", "4e", 0, 0.4194, 0.25], ["O", "8f", 0.1029, 0.0853, 0.949], ["O", "8f", 0.2029, 0.4201, 0.6248]]}}, "values": {"volume_Å3_per_atom": 11.41, "density_g_per_cm3": 6.72, "formation_energy_eV_per_atom": -1.466, "band_gap_eV": 1.43, "least_direct_gap_eV": 1.47, "magnetic_order": "none"}, "measured": ["Measured at an unlisted temperature: a = 12.646 Å, b = 4.782 Å, c = 5.425 Å and β = 103.91° (Jansen, Acta Crystallographica B, 1979; COD 9011205). The relaxed volume is 0.4% larger. In the measured cell, the relaxed fractional coordinates put every atom within 0.01 Å of its measured place."], "notes_on_the_results": {"notes": ["Relaxed Sb₂O₅: space group C2/c, 14 atoms in the primitive cell, 11.41 Å³ per atom, 6.72 g/cm³", "Neighbours: Sb has 6 O at 1.90 to 2.11 Å [SbO₆ octahedron, uneven bonds, angles 77 to 96°]. O1 has 2 Sb at 1.92 Å (127° apart). O2 has 2 Sb at 1.90 and 1.92 Å (138° apart). O3 has 3 Sb (1 at 2.04, 1 at 2.08 and 1 at 2.11 Å). The shortest Sb–Sb distance is 3.25 Å.", "Formation energy: −1.466 eV per atom, from rhombohedral Sb (space group R-3m) and O₂ molecules.", "Magnetism: no moments survive from a start with parallel spins.", "Band gap (r²SCAN+D3): 1.43 eV, indirect, from a point near k = (0.23, 0, −0.14) to Γ. At their nearest, the two edges' k-points lie 0.18 Å⁻¹ apart. The least direct gap is 1.47 eV, at Γ. Here k is in the reciprocal axes of the conventional cell."]}, "run_times": {"this_calculation": ["r²SCAN+D3 single point, 2 runs (14 atoms): 8 s (60 k-points, spin-polarised) and 11 s (240 k-points) on 4 vCPUs (AMD EPYC).", "r²SCAN+D3 relaxation (14 atoms, 60 k-points, 6 steps): 7 s on 16 vCPUs (Intel Xeon).", "r²SCAN+D3 single point with band energies (14 atoms, 60 k-points, bands at 135 k-points): 19 s on 16 vCPUs (Intel Xeon).", "r²SCAN+D3 single point with band energies (14 atoms, 60 k-points, bands at 15 k-points): 6 s on 4 vCPUs (AMD EPYC).", "s-dftd3, D3 dispersion energies at several volumes (14 atoms): 2 s on 4 vCPUs (AMD EPYC).", "Together these used 8.7 vCPU-minutes."]}}